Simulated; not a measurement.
{"formula": "NaBa3TaO6", "space_group": "R-3c", "property": "Seebeck coefficient against doping and temperature", "of": {"carriers": "holes"}, "method": {"name": "Boltzmann equation at a constant relaxation time, on r²SCAN's bands with spin–orbit coupling", "program": "The DFT code and BoltzTraP2 26.3.1", "known_error": "In our only tests with gaps over 1 eV in r²SCAN, on three oxides and TiCoSb, whose gaps reach 2.2 eV, it fell short of all 14 measured coefficients, typically by a third."}, "notes": ["BoltzTraP2 interpolated the bands from 101 k-points that symmetry leaves distinct, and misses further points near the edges by about 2 meV.", "Each mass is that of one parabolic band with as many holes and the same conductivity or Seebeck coefficient.", "The values without an axis are for grains of all orientations side by side.", "While one sign of carrier conducts, the coefficient depends on how the relaxation time changes with energy, and not on its length. The second set of values has scattering in proportion to the density of states, which in doped crystals missed measurements by more, nearly always falling short, and sometimes had the wrong sign.", "Doping only moves the Fermi level in the static crystal's bands, which is crude at 10²¹ per cm³. Phonon drag and polarons are left out, and whether the crystal can be so doped or so heated isn't calculated.", "The remaining notes are on the crystal's structure and ground state.", "In a wide-gap oxide of Ti, V, Nb, Ta, Mo or W, the gap in r²SCAN is typically 0 to 15% below the measured edge of absorption, by our tests."], "caution": "Some of these results are doubtful; see the notes after them.", "values": {"net_doping_per_cm3": [1e+18, 1e+19, 1e+20, 1e+21], "seebeck_coefficient_microvolt_per_K": {"300 K": [762, 564, 365, 168], "600 K": [821, 622, 424, 226], "900 K": [862, 663, 465, 267]}, "seebeck_coefficient_with_scattering_by_density_of_states_microvolt_per_K": {"300 K": [728, 530, 331, 134], "600 K": [792, 594, 395, 197], "900 K": [837, 638, 440, 243]}, "seebeck_coefficient_by_axis_microvolt_per_K": {"a": {"300 K": [768, 569, 371, 174], "600 K": [827, 629, 431, 233], "900 K": [869, 671, 473, 275]}, "c": {"300 K": [756, 558, 359, 161], "600 K": [813, 615, 416, 218], "900 K": [852, 654, 455, 257]}}, "conductivity_over_relaxation_time_1e18_per_ohm_m_s": {"300 K": [0.005, 0.05, 0.49, 4.4], "600 K": [0.0029, 0.029, 0.29, 2.7], "900 K": [0.002, 0.02, 0.2, 1.9]}, "conductivity_over_relaxation_time_by_axis_1e18_per_ohm_m_s": {"a": {"300 K": [0.0038, 0.038, 0.38, 3.5], "600 K": [0.0023, 0.023, 0.23, 2.2], "900 K": [0.0016, 0.016, 0.16, 1.6]}, "c": {"300 K": [0.0074, 0.073, 0.73, 6.4], "600 K": [0.004, 0.04, 0.4, 3.7], "900 K": [0.0027, 0.027, 0.26, 2.5]}}, "fermi_level_below_the_valence_band_top_eV": {"300 K": [-0.18, -0.12, -0.06, 0.01], "600 K": [-0.41, -0.29, -0.17, -0.05], "900 K": [-0.66, -0.49, -0.31, -0.12]}, "conductivity_mass_in_electron_masses": {"300 K": [5.6, 5.6, 5.7, 6.3], "600 K": [9.7, 9.7, 9.8, 11], "900 K": [14, 14, 14, 15]}, "seebeck_mass_in_electron_masses": {"300 K": [8.0, 8.0, 7.9, 7.2], "600 K": [6.3, 6.3, 6.3, 6.0], "900 K": [5.8, 5.8, 5.8, 5.6]}, "highest_power_factor_over_relaxation_time_1e10_W_per_m_K2_s": {"300 K": 13, "600 K": 14, "900 K": 13}, "doping_at_that_power_factor_per_cm3": {"300 K": 8e+20, "600 K": 1e+21, "900 K": 1e+21}, "seebeck_coefficient_at_that_power_factor_microvolt_per_K": {"300 K": 187, "600 K": 226, "900 K": 267}, "gap_of_these_bands_eV": 3.9}, "structure": {"cell": {"a": 10.296, "c": 11.936}, "sites": [["Na", "6a", 0, 0, 0.25], ["Ba", "18e", 0.3513, 0, 0.25], ["Ta", "6b", 0, 0, 0], ["O", "36f", 0.0202, 0.1683, 0.4021]], "relaxed_in": "r²SCAN", "starting_structure": "a calculated one from the Materials Project"}, "ground_state": {"method": "r²SCAN", "program": "dft", "energy_above_hull_meV_per_atom": 0, "magnetic_order": "none"}, "notes_on_the_results": {"notes": ["The holes are so heavy that they may hop rather than move in bands, which the calculation assumes.", "The bands have a gap of 3.90 eV, against a gap of 3.90 eV without spin–orbit coupling.", "Within 0.3 eV of their top, the valence bands have maxima at the zone-boundary point k = (0.5, 0.5, 0) (one valley), at a point near k = (0, 0, 0.8) (2 valleys, 0.04 eV lower), at the zone-boundary point k = (0.5, 0.5, 0) (3 valleys, 0.14 eV lower), at Γ (one valley, shared by 2 bands, 0.16 eV lower) and further off at other points. Here k is in the reciprocal axes of the conventional cell. Valleys with a barrier of under 15 meV between them count as one.", "The highest power factor is sought among the dopings of 10¹⁷ to 10²¹ per cm³ that give the coefficient the carriers' own sign, and leave the Fermi level within 0.5 eV of the gap. At 600 and 900 K it is still rising at one of those limits."]}, "run_times": {"this_property": ["r²SCAN+SOC single point with band energies, 3 runs (22 atoms, 32 k-points): from 19 s (bands at 19 k-points) to 57 s (bands at 77 k-points) on 16 vCPUs (AMD EPYC), summing to 1.8 min.", "BoltzTraP2, band interpolation and Boltzmann transport (22 atoms, 24 bands, 101 irreducible k-points): 5 s on 4 vCPUs (Intel Xeon).", "BoltzTraP2, band interpolation and search for valleys (22 atoms, 24 bands, 101 irreducible k-points): 2 s on 4 vCPUs (Intel Xeon).", "Together these used 28 vCPU-minutes."]}}